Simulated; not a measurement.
{"formula": "AgTiWO6", "space_group": "C2/c", "property": "magnetic ordering temperature, exchange couplings and magnons", "method": {"name": "r²SCAN linear response, with a classical Monte Carlo", "program": "The DFT code and UppASD 6.0.2", "known_error": "Our tests had too few crystals with such spins to give its error."}, "notes": ["These values belong to the calculated collinear order, which may well not be the real one, and another order would have others.", "The spins are turned slightly, with all the electrons free to relax, and the energy is mapped on E = −Σ J e·e over pairs of unit vectors, so a positive J favours parallel spins.", "The magnons are from linear spin-wave theory without anisotropy.", "The Curie–Weiss temperature is much rougher than an ordering temperature, and can have the wrong sign where couplings compete.", "A coupling's neighbours are the number of such pairs that an atom of its first site has, on average.", "With the same couplings, quantum spins S would have mean-field and Curie–Weiss temperatures (S + 1)/S times as large as these classical ones.", "The values leave out spin–orbit coupling.", "The remaining notes are on the crystal's structure and ground state.", "r²SCAN can choose the wrong magnetic order, or give one to a crystal that really has none."], "caution": "The crystal's structure or ground state is in some doubt; see the notes after the results.", "structure": {"cell": {"a": 5.068, "b": 9.026, "c": 9.503, "beta": 92.33}, "sites": [["Ag", "4a", 0, 0, 0], ["Ti", "4e", 0, 0.3596, 0.25], ["W", "4e", 0, 0.692, 0.25], ["O", "8f", 0.148, 0.4688, 0.8581], ["O", "8f", 0.1847, 0.1581, 0.8645], ["O", "8f", 0.1995, 0.2189, 0.358]], "relaxed_in": "r²SCAN", "starting_structure": "a calculated one from the Alexandria database"}, "values": {"neel_temperature_K": 71, "mean_field_temperature_K": 112, "curie_weiss_temperature_K": -94, "model_keeps_the_order": true, "magnon_bandwidth_meV": 73, "fastest_magnon_speed_km_per_s": 60, "slowest_magnon_speed_km_per_s": 18, "mean_spins_with_what_they_induce_μB": {"Ag": 0.84}, "chief_couplings": [{"pair": "Ag–Ag", "distance_Å": 4.75, "neighbours": 2, "spins": "opposed", "J_meV": 0.03}, {"pair": "Ag–Ag", "distance_Å": 5.18, "neighbours": 2, "spins": "opposed", "J_meV": -2.5}, {"pair": "Ag–Ag", "distance_Å": 5.18, "neighbours": 2, "spins": "opposed", "J_meV": -0.1}, {"pair": "Ag–Ag", "distance_Å": 6.8, "neighbours": 2, "spins": "opposed", "J_meV": -10.5}, {"pair": "Ag–Ag", "distance_Å": 6.96, "neighbours": 4, "spins": "parallel", "J_meV": 0.14}, {"pair": "Ag–Ag", "distance_Å": 7.09, "neighbours": 4, "spins": "parallel", "J_meV": 0.43}, {"pair": "Ag–Ag", "distance_Å": 7.09, "neighbours": 2, "spins": "opposed", "J_meV": -0.04}]}, "ground_state": {"method": "r²SCAN", "program": "dft", "energy_above_hull_meV_per_atom": 69, "magnetic_order": "antiferromagnetic", "kind_of_order_is_decided_in_this_method": false}, "notes_on_the_results": {"notes": ["In this calculation it is an insulator, with a gap of 0.52 eV. That is judged on a k-mesh, between whose points so narrow a gap may close. Divalent silver is like divalent copper, for which KCuF₃ came out over four times too warm, and it has hardly been tested here.", "All of one atom's couplings add up to: Ag +29.0 meV. In such a sum each counts as positive where it favours this order. The model fades them out between 7 and 14 Å, and each sum is of the faded ones, though the chief couplings are given whole. In the model, parallel spins lie 27 meV per spin above this order, with the structure held.", "In the model this order is stable against every small turn, so no spiral, canting or other order lies lower.", "The response is on a k-mesh of 72 points, with a smearing of 0.05 eV.", "The remaining notes are on the crystal's structure and ground state.", "The crystal's relaxation began in space group P-31c with 18 atoms in the primitive cell, and didn't keep that symmetry.", "The magnetic order is undecided, since the states that were compared may fill their orbitals differently.", "Against the structure on which the magnetic orders were first compared, the lowest one's relaxation strains the crystal by up to 2.4% and shifts atoms by up to 0.33 Å.", "Without a U, the gap in r²SCAN of a compound with moments on an open d shell can be several times too narrow."]}, "run_times": {"this_property": ["r²SCAN single point (36 atoms, 45 k-points, spin-polarised, light settings): 14 s on 16 vCPUs (AMD EPYC).", "r²SCAN single point with exchange couplings (36 atoms, 72 k-points, spin-polarised): 3.8 min on 16 vCPUs (Intel Xeon).", "UppASD, classical Heisenberg Monte Carlo temperature scan with the model's ground state and spin waves (4 spins and 200 couplings per cell, supercells of some thousands of spins): 88 s on 2 vCPUs (AMD EPYC).", "Together these used 67 vCPU-minutes."]}}